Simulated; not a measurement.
{"formula": "Rb2Ag4S3", "space_group": "C2/m", "property": "doping limits", "method": {"name": "r²SCAN supercells of the charged native defects, at one k-point, corrected for their size, and set against HSE06's band edges", "program": "VASP 6.6.1, with our DFT code for the band edges and the permittivity, and pydefect 0.10.1 for the correction", "known_error": "Where two crystals' limits differed by 0.75 eV or more, the one with the lower value had reached the higher measured carrier density in 26 of 26 p-type pairs, mostly against three oxides, and 36 of 47 n-type ones, and in wide gaps the limits can be too hopeful by 0.7 eV or more."}, "notes": ["A limit is the Fermi level at which the first of these native defects costs nothing, and says nothing of whether a dopant dissolves or is shallow.", "The remaining notes are on the crystal's structure and ground state.", "r²SCAN puts Cu's and Ag's filled d levels too high, so such a compound's gap is typically 0.6 to 1.1 eV too narrow, and can close."], "structure": {"cell": {"a": 18.093, "b": 4.3, "c": 11.851, "beta": 108.39}, "sites": [["Rb", "4i", 0.1688, 0, 0.3407], ["Rb", "4i", 0.3113, 0, 0.1581], ["Ag", "4i", 0.0841, 0, 0.5833], ["Ag", "4i", 0.0873, 0, 0.0079], ["Ag", "4i", 0.4813, 0, 0.8688], ["Ag", "4i", 0.4882, 0, 0.6258], ["S", "4i", 0.0324, 0, 0.7742], ["S", "4i", 0.347, 0, 0.8929], ["S", "4i", 0.3614, 0, 0.4596]], "relaxed_in": "r²SCAN", "starting_structure": "a calculated one from the Materials Project"}, "values": {"host_band_gap_eV": 0.94, "p_type_limit_above_valence_band_eV": null, "n_type_limit_below_conduction_band_eV": 0.29, "growth_for_these_limits": "the best for each doping", "are_only_lower_bounds": true}, "ground_state": {"method": "r²SCAN", "program": "our DFT code", "energy_above_hull_meV_per_atom": 1, "magnetic_order": "none"}, "notes_on_the_results": {"notes": ["The limits are from vacancies of Rb, Ag and S; interstitial Rb, Ag and S; the antisites S on Rb, S on Ag, Rb on S and Ag on S. Of the sites of Ag, only three were calculated. Net charges are in brackets, with any spin. With its electrons paired, each is taken at its usual charges, or, if it has none, at growing charges of both signs, up to one that is too great for it, and beyond 4 only as far as its ions' full charges lead. Unpaired electrons are tried where one of those states has a level for them. A listed state needn't be the defect's stable one anywhere in the gap, and at a high charge may include carriers that the host traps beside it. The supercell has 54 atoms, and its images lie 11.1 Å apart. There, at one mean-value k-point, away from Γ, VASP relaxed 94 defect structures with PBEsol, and then, with r²SCAN, each defect's best at each charge that it held. A relaxation stops, often at its first step in the second functional, once it is predicted to gain under 4 meV more in the first or 8 meV in the second, and that gain is counted. One that runs out of steps may have up to 50 meV left. The size correction (after Kumagai and Oba) uses a static permittivity of 8 to 22 by axis, from our DFT code's perturbation theory with r²SCAN. That functional gives this crystal a direct gap of only 0.44 eV, so the permittivity is a rough one, from a coarse k-mesh that avoids the points of high symmetry.", "Aligned by the mean electrostatic potential, HSE06's valence-band top lies 0.42 eV below r²SCAN's, and its conduction-band bottom 0.10 eV above r²SCAN's, whose gap is 0.42 eV with the supercell's settings. The chemical potentials are bounded by the crystal's competing phases, calculated in our DFT code with r²SCAN at 0 K. Any lower form of its own formula is ignored. These energies put the crystal 1 meV per atom above its competing phases of other formulas, which is within the functional's error, so it is taken as level with them, which narrows the chemical potentials' range or fixes them.", "p-type limit: not settled, since the whole cell rearranged around one form of Rb on S (3+), which might pin first. The structures that did settle put it at −0.55 eV or more, counted from the valence-band top into the gap. Only with the Fermi level at that value would the S vacancy (2+) cost nothing. This is with chemical potentials, counted from the elements at 0 K, of −1.99 eV for Rb, −0.17 eV for Ag and −0.27 eV for S, in equilibrium with solid RbAgS from Alexandria, solid RbAg₅S₃ from the Materials Project and solid Rb₂S₃ from the Materials Project. The limit depends on how stable solid RbAgS really is, for which only a predicted structure was used.", "In that growth, with the Fermi level at the valence-band top, the formation energies, in the order in which the donors would pin it, are 1.09 eV for the S vacancy (2+), 0.72 eV for interstitial Ag (+), 2.38 eV for Rb on S (3+), 0.98 eV for Ag on S (+), 1.11 eV for S on Ag (+), 1.68 eV for interstitial Rb (+) and 3.04 eV for Rb on S (+). Around the S vacancy (2+), its 6 nearest Ag (at first 2.63 to 2.73 Å away) move by up to 0.6 Å outwards.", "n-type limit: 0.29 eV, counted from the conduction-band bottom into the gap. With the Fermi level there, the Ag vacancy (−) costs nothing. By HSE06's edges that is too near the edge to tell whether n-type doping is hindered. This is with chemical potentials, counted from the elements at 0 K, of −1.82 eV for Rb, 0.00 eV for Ag and −0.60 eV for S, in equilibrium with elemental Ag, solid RbAgS from Alexandria and solid RbAg₅S₃ from the Materials Project.", "In that growth, with the Fermi level at the conduction-band bottom, the formation energies, in the order in which the acceptors would pin it, are −0.29 eV for the Ag vacancy (−), 0.20 eV for the Rb vacancy (−), 1.90 eV for interstitial S (2−), 1.27 eV for Ag on S (−), 1.61 eV for S on Rb (−) and 5.84 eV for Rb on S (3−). For a lower form of S on Rb (−), S on Rb (3−) and Rb on S (−) there is only a rough estimate from PBEsol, by which each would pin the Fermi level later. Around the Ag vacancy (−), one Ag atom nearby moves 1.6 Å, to lie between two empty sites, and then has 2 S at 2.36 Å and 4 Ag at 2.79 Å.", "S on Rb (+), S on Ag (3+), S on Ag (2+), Ag on S (3+) and Ag on S (2+) are left out, since each doesn't hold that charge here, and takes electrons from the valence band or from distant atoms. The S vacancy (2−), the S vacancy (−), Rb on S (2−), Ag on S (3−) and Ag on S (2−) are left out, since each doesn't hold that charge here, and gives electrons to the conduction band or to distant atoms. Whether a defect holds a charge was tested only in PBEsol or r²SCAN, so a state that is left out might be held with the Fermi level between r²SCAN's band edge and HSE06's. Ag on Rb wasn't calculated, being neutral at the ions' usual charges. But such an added ion may take another charge, so a limit may be too hopeful. A hole or an electron in a wide orbital that is made of a band's own states is taken to move with that band's edge from r²SCAN to HSE06. The formation energies above include that change, which is 0.20 eV for interstitial S (2−) and 0.20 eV for Rb on S (3−)."]}, "run_times": {"this_property": ["Our DFT code, r²SCAN single point (18 atoms, 24 k-points): 15 s on 4 vCPUs (AMD EPYC).", "Our DFT code, HSE06 single point, 2 runs (18 atoms, 60 k-points): 3.3 to 4.1 min each on 32 vCPUs (AMD EPYC).", "Our DFT code, r²SCAN single point with band energies (18 atoms, 60 k-points, bands at 4 k-points): 25 s on 4 vCPUs (AMD EPYC).", "Our DFT code, r²SCAN DFPT permittivity and Born charges with their ground state (18 atoms, 25 k-points): 4.7 min on 16 vCPUs (AMD EPYC).", "Our DFT code, r²SCAN DFPT Γ-point phonons with their ground state (18 atoms, 25 k-points): 23 min on 16 vCPUs (AMD EPYC).", "pydefect, finite-size charge corrections, 107 runs: 2 to 3 s each on 4 vCPUs (AMD EPYC), summing to 4.3 min.", "Its runs, timed or not, include those on the perfect crystal, and any on an element, but not those behind its hull of competing phases."]}}